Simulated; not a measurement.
{"material": "amorphous As₂₅Se₅₄Te₂₁", "nominal_atomic_percent": {"As": 25.0, "Se": 54.0, "Te": 21.0}, "how_its_cells_were_made": "A learned potential (a NEP) cooled 6 melts of about 100 atoms (starting temperature 1200 K) at 0.7 K/ps, under 0.3 GPa, and another, PET-MAD, annealed them. VASP, in r²SCAN+rVV10 without spin, then relaxed each glass's atoms and volume at 0 K. The melts were cooled under a load, which was chosen to bring six trial glasses near their measured densities. So fast a quench leaves more disorder than a real glass has, and the composition may really crystallise or unmix.", "cell": "Number 3 of 6. One cell's values scatter about the glass's.", "atoms_in_the_cell": {"As": 24, "Se": 52, "Te": 20}, "structure": {"method": "A learned potential's quench, last relaxed in r²SCAN+rVV10 by our DFT code.", "cubic_cell_side_angstrom": 14.437, "positions_angstrom": {"As": [[3.8, 2.68, 10.09], [9.1, 3.79, 12.11], [7.72, 14.11, 12.44], [10.74, 2.33, 3.91], [5.83, 14.22, 8.94], [2.0, 0.21, 3.6], [5.49, 4.58, 12.88], [9.81, 12.23, 2.07], [4.95, 7.35, 1.1], [7.69, 0.65, 2.61], [13.97, 11.63, 12.56], [14.19, 0.28, 0.45], [2.59, 8.77, 3.3], [10.39, 13.86, 0.26], [4.07, 10.22, 9.58], [12.4, 2.98, 14.15], [12.27, 9.03, 11.1], [6.34, 1.88, 6.37], [4.0, 4.26, 6.0], [9.62, 5.84, 4.93], [11.62, 11.69, 8.89], [0.88, 11.2, 5.47], [9.15, 7.3, 10.45], [5.01, 13.03, 4.78]], "Se": [[12.67, 2.49, 11.79], [11.62, 1.98, 8.08], [12.48, 7.84, 3.3], [6.53, 7.8, 8.11], [0.85, 1.43, 8.14], [3.38, 12.0, 8.07], [7.0, 1.89, 8.71], [12.4, 5.38, 14.18], [10.46, 8.09, 12.36], [5.43, 1.48, 2.37], [10.28, 13.43, 7.88], [6.87, 2.82, 11.98], [4.08, 0.33, 10.52], [8.21, 6.05, 13.75], [0.2, 2.65, 0.56], [8.38, 2.76, 3.58], [2.15, 5.03, 2.92], [9.35, 12.42, 13.01], [0.14, 5.89, 5.07], [1.85, 14.08, 13.93], [1.08, 10.63, 3.12], [12.97, 11.7, 5.35], [3.92, 1.91, 6.6], [1.34, 2.71, 10.0], [8.28, 6.48, 2.95], [4.26, 7.7, 12.04], [8.77, 1.19, 0.48], [10.36, 13.65, 3.98], [3.72, 13.12, 2.75], [11.91, 11.24, 1.44], [7.33, 12.93, 10.34], [11.43, 4.65, 3.72], [0.47, 5.99, 11.89], [9.6, 4.9, 10.06], [3.43, 3.41, 12.37], [10.64, 7.87, 8.7], [3.24, 5.33, 8.05], [13.67, 9.32, 13.09], [10.94, 7.85, 5.11], [5.88, 13.44, 13.92], [5.72, 6.13, 11.05], [3.38, 3.91, 1.2], [13.59, 13.08, 9.08], [12.18, 10.26, 7.02], [14.33, 13.9, 2.71], [6.43, 4.3, 6.2], [3.56, 11.37, 11.64], [5.67, 3.8, 1.77], [4.18, 9.57, 1.59], [6.86, 12.15, 3.57], [1.62, 13.57, 5.7], [1.37, 11.79, 14.13]], "Te": [[10.14, 5.33, 1.04], [5.63, 11.08, 13.15], [10.34, 1.49, 11.62], [0.64, 7.81, 6.52], [11.18, 8.79, 1.38], [8.1, 8.6, 6.27], [13.21, 6.77, 10.09], [12.72, 4.26, 7.82], [6.52, 9.43, 4.02], [0.59, 11.27, 10.15], [0.3, 3.26, 6.27], [1.29, 7.11, 1.71], [2.11, 7.57, 10.68], [6.69, 10.03, 9.49], [4.51, 10.73, 6.07], [8.89, 12.6, 5.87], [7.18, 8.28, 0.1], [9.78, 2.3, 6.37], [5.77, 6.59, 3.7], [3.41, 7.6, 6.88]]}}, "density": {"method": "The volume that VASP's r²SCAN+rVV10 gave after the learned potential's quench.", "known_error": "It was about 4% under the measured density in 32 chalcogenide glasses and films.", "g_per_cm3": 4.67}, "thermal_conductivity": {"method": "Calculated by the harmonic theory of Allen and Feldman, in r²SCAN+rVV10 without spin, by our plane-wave PAW DFT code. That relaxed the cell's atoms again at its volume, to 0.003 eV/Å, and found its force constants by perturbation theory, at 300 eV and Γ. They were interpolated to 4×4×4 wavevectors. The long-ranged forces of the Born charges are left out in this cell, where the filled and empty levels at that k-point, which may be a defect's, lie within 0.5 eV, and the levels there are smeared by 0.05 eV. A mode's diffusivity sums its couplings to the others by the heat flux, and we gave that sum's delta function a Gaussian's standard deviation of 0.34 meV, which is four spacings of the lower half of the modes. The modes have Bose–Einstein statistics, and the structure is frozen at every temperature. Anharmonicity, the long free paths of sound waves, any electrons' heat and a film's interfaces are left out.", "known_error": "It usually reads low, and it failed its check on changes. For about 35 chalcogenide glasses and films at room temperature, it gave a median of about 0.75 of the measured value, and 0.6 to 1.15 for eight in ten. Most bulk selenides read about 0.7, as did Ge₂Sb₂Te₅, the best-measured film, while one laboratory's films and two Te-rich glasses mostly read high. It followed the changes among bulk Ge–Ga–Se glasses, but among like tellurides it did worse than assuming none. Other temperatures are unchecked, and many such glasses soften or crystallise below 600 K.", "cautions": ["Some of these results are doubtful; see the notes after them."], "at_300_k_w_per_m_k": 0.14, "along_x_y_and_z_at_300_k_w_per_m_k": [0.14, 0.15, 0.129], "by_temperature_w_per_m_k": {"100 K": 0.129, "150 K": 0.135, "200 K": 0.138, "250 K": 0.139, "300 K": 0.14, "400 K": 0.14, "500 K": 0.141, "600 K": 0.141}, "notes_on_the_results": {"cautions": ["In this cell, some interpolated modes away from Γ are imaginary, and are left out."]}}, "run_times": ["r²SCAN+rVV10 relaxation, perturbation theory and Allen–Feldman sums in our DFT code (96 atoms): 1,039 s on 16 vCPUs (AMD EPYC)."]}